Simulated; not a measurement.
{"series": "Ions by the loss of X from Mo(O)X3, in the gas", "what_changes": "the ligand X", "about": "These values are gathered from the members' own records, and the series may have further members that aren't given here. A pair of members is compared in the methods that have both. The methods disagree on it if two put it in opposite orders, each by more than any stated margin, and it's otherwise too close to tell if one is within that margin. Signs are counted likewise. A percentage is null where the mean size is within the margin. Agreement between methods doesn't show that they're right.", "quantities": [{"quantity": "the threshold at 0 K of dissociative attachment, with the electron on what is lost, in eV", "methods_and_checks": ["A threshold is the least energy that an electron has to bring for the parts at rest, with no barrier or resonance calculated, and a negative one means that the step gives out energy. Single points in PySCF, in a triple-zeta basis with diffuse functions (quadruple zeta for CCSD(T)), on ωB97X-D3(BJ) structures, with a shared spin–orbit shift and, unless the value is vertical, zero-point energy. A member may never have been made. Each ion has the lowest form that any start reached. Other isomers weren't searched for, and may lie lower. Thresholds of attachment aren't checked against measurements."], "members": [{"member": "e⁻ + MoOF3 → MoOF2 + F⁻ (X = F)", "ωB97M-V": 1.27, "PBE0-D3(BJ)": 1.34, "r²SCAN-D4": 1.56, "B2GP-PLYP-D3(BJ)": 1.32, "CCSD(T)": 1.26}, {"member": "e⁻ + MoOCl3 → MoOCl2 + Cl⁻ (X = Cl)", "ωB97M-V": -0.37, "PBE0-D3(BJ)": -0.18, "r²SCAN-D4": 0.0, "B2GP-PLYP-D3(BJ)": -0.06, "CCSD(T)": -0.24}, {"member": "e⁻ + MoOBr3 → MoOBr2 + Br⁻ (X = Br)", "ωB97M-V": -0.69, "PBE0-D3(BJ)": -0.48, "r²SCAN-D4": -0.31, "B2GP-PLYP-D3(BJ)": -0.26, "CCSD(T)": -0.54}], "agreement": {"margin": 0.05, "all methods": {"on_each_member's_sign": {"agree": 2, "disagree": 0, "too_close_to_tell": 1}, "on_each_pair's_order": {"agree": 3, "disagree": 0}}, "PBE0-D3(BJ) against ωB97M-V": {"on_each_member's_sign": {"agree": 3, "disagree": 0}, "on_each_pair's_order": {"agree": 3, "disagree": 0}, "mean_difference": 0.157, "mean_absolute_difference_as_percent_of_the_mean_size": 20.2, "mean_absolute_difference_in_changes_between_members_as_percent_of_their_mean_size": 7.1}, "r²SCAN-D4 against ωB97M-V": {"on_each_member's_sign": {"agree": 2, "disagree": 0, "too_close_to_tell": 1}, "on_each_pair's_order": {"agree": 3, "disagree": 0}, "mean_difference": 0.347, "mean_absolute_difference_as_percent_of_the_mean_size": 44.6, "mean_absolute_difference_in_changes_between_members_as_percent_of_their_mean_size": 4.6}, "B2GP-PLYP-D3(BJ) against ωB97M-V": {"on_each_member's_sign": {"agree": 3, "disagree": 0}, "on_each_pair's_order": {"agree": 3, "disagree": 0}, "mean_difference": 0.263, "mean_absolute_difference_as_percent_of_the_mean_size": 33.9, "mean_absolute_difference_in_changes_between_members_as_percent_of_their_mean_size": 19.4}, "CCSD(T) against ωB97M-V": {"on_each_member's_sign": {"agree": 3, "disagree": 0}, "on_each_pair's_order": {"agree": 3, "disagree": 0}, "mean_difference": 0.09, "mean_absolute_difference_as_percent_of_the_mean_size": 12.4, "mean_absolute_difference_in_changes_between_members_as_percent_of_their_mean_size": 8.2}}}, {"quantity": "the threshold at 0 K of dissociative ionisation, in eV", "methods_and_checks": ["A threshold is the least energy that an electron has to bring for the parts at rest, with no barrier or resonance calculated, and a negative one means that the step gives out energy. Single points in PySCF, in a triple-zeta basis with diffuse functions (quadruple zeta for CCSD(T)), on ωB97X-D3(BJ) structures, with a shared spin–orbit shift and, unless the value is vertical, zero-point energy. A member may never have been made. Each ion has the lowest form that any start reached. Other isomers weren't searched for, and may lie lower. The check that follows covers only the members that are marked as within it. On 16 measured thresholds of dissociative ionisation (of halomethanes, three hydrides and three carbonyls), ωB97M-V is off by a mean of 0.25 eV (2.1%), which passes the limit of 3% that was set beforehand, as do its trends."], "members": [{"member": "e⁻ + MoOF3 → MoOF2⁺ + F + 2 e⁻ (X = F)", "ωB97M-V": 14.22, "PBE0-D3(BJ)": 14.13, "r²SCAN-D4": 14.18, "B2GP-PLYP-D3(BJ)": 14.09, "CCSD(T)": 14.15}, {"member": "e⁻ + MoOCl3 → MoOCl2⁺ + Cl + 2 e⁻ (X = Cl)", "ωB97M-V": 12.56, "PBE0-D3(BJ)": 12.55, "r²SCAN-D4": 12.54, "B2GP-PLYP-D3(BJ)": 12.46, "CCSD(T)": 12.48}, {"member": "e⁻ + MoOBr3 → MoOBr2⁺ + Br + 2 e⁻ (X = Br)", "ωB97M-V": 11.68, "PBE0-D3(BJ)": 11.74, "r²SCAN-D4": 11.74, "B2GP-PLYP-D3(BJ)": 11.69, "CCSD(T)": 11.67}], "agreement": {"margin": 0.05, "all methods": {"on_each_member's_sign": {"agree": 3, "disagree": 0}, "on_each_pair's_order": {"agree": 3, "disagree": 0}}, "PBE0-D3(BJ) against ωB97M-V": {"on_each_member's_sign": {"agree": 3, "disagree": 0}, "on_each_pair's_order": {"agree": 3, "disagree": 0}, "mean_difference": -0.0133, "mean_absolute_difference_as_percent_of_the_mean_size": 0.4, "mean_absolute_difference_in_changes_between_members_as_percent_of_their_mean_size": 5.9}, "r²SCAN-D4 against ωB97M-V": {"on_each_member's_sign": {"agree": 3, "disagree": 0}, "on_each_pair's_order": {"agree": 3, "disagree": 0}, "mean_difference": 0.0, "mean_absolute_difference_as_percent_of_the_mean_size": 0.3, "mean_absolute_difference_in_changes_between_members_as_percent_of_their_mean_size": 3.9}, "B2GP-PLYP-D3(BJ) against ωB97M-V": {"on_each_member's_sign": {"agree": 3, "disagree": 0}, "on_each_pair's_order": {"agree": 3, "disagree": 0}, "mean_difference": -0.0733, "mean_absolute_difference_as_percent_of_the_mean_size": 0.6, "mean_absolute_difference_in_changes_between_members_as_percent_of_their_mean_size": 5.5}, "CCSD(T) against ωB97M-V": {"on_each_member's_sign": {"agree": 3, "disagree": 0}, "on_each_pair's_order": {"agree": 3, "disagree": 0}, "mean_difference": -0.0533, "mean_absolute_difference_as_percent_of_the_mean_size": 0.4, "mean_absolute_difference_in_changes_between_members_as_percent_of_their_mean_size": 2.8}}}, {"quantity": "the threshold at 0 K of dissociative attachment, with the electron on what remains, in eV", "methods_and_checks": ["A threshold is the least energy that an electron has to bring for the parts at rest, with no barrier or resonance calculated, and a negative one means that the step gives out energy. Single points in PySCF, in a triple-zeta basis with diffuse functions (quadruple zeta for CCSD(T)), on ωB97X-D3(BJ) structures, with a shared spin–orbit shift and, unless the value is vertical, zero-point energy. A member may never have been made. Each ion has the lowest form that any start reached. Other isomers weren't searched for, and may lie lower. Thresholds of attachment aren't checked against measurements."], "members": [{"member": "e⁻ + MoOF3 → MoOF2⁻ + F (X = F)", "ωB97M-V": 2.88, "PBE0-D3(BJ)": 3.02, "r²SCAN-D4": 3.33, "B2GP-PLYP-D3(BJ)": 3.01, "CCSD(T)": 2.87}, {"member": "e⁻ + MoOCl3 → MoOCl2⁻ + Cl (X = Cl)", "ωB97M-V": 1.01, "PBE0-D3(BJ)": 1.37, "r²SCAN-D4": 1.66, "B2GP-PLYP-D3(BJ)": 1.37, "CCSD(T)": 1.13}, {"member": "e⁻ + MoOBr3 → MoOBr2⁻ + Br (X = Br)", "ωB97M-V": 0.23, "PBE0-D3(BJ)": 0.74, "r²SCAN-D4": 1.05, "B2GP-PLYP-D3(BJ)": 0.84, "CCSD(T)": 0.48}], "agreement": {"margin": 0.05, "all methods": {"on_each_member's_sign": {"agree": 3, "disagree": 0}, "on_each_pair's_order": {"agree": 3, "disagree": 0}}, "PBE0-D3(BJ) against ωB97M-V": {"on_each_member's_sign": {"agree": 3, "disagree": 0}, "on_each_pair's_order": {"agree": 3, "disagree": 0}, "mean_difference": 0.337, "mean_absolute_difference_as_percent_of_the_mean_size": 24.5, "mean_absolute_difference_in_changes_between_members_as_percent_of_their_mean_size": 14.0}, "r²SCAN-D4 against ωB97M-V": {"on_each_member's_sign": {"agree": 3, "disagree": 0}, "on_each_pair's_order": {"agree": 3, "disagree": 0}, "mean_difference": 0.64, "mean_absolute_difference_as_percent_of_the_mean_size": 46.6, "mean_absolute_difference_in_changes_between_members_as_percent_of_their_mean_size": 14.0}, "B2GP-PLYP-D3(BJ) against ωB97M-V": {"on_each_member's_sign": {"agree": 3, "disagree": 0}, "on_each_pair's_order": {"agree": 3, "disagree": 0}, "mean_difference": 0.367, "mean_absolute_difference_as_percent_of_the_mean_size": 26.7, "mean_absolute_difference_in_changes_between_members_as_percent_of_their_mean_size": 18.1}, "CCSD(T) against ωB97M-V": {"on_each_member's_sign": {"agree": 3, "disagree": 0}, "on_each_pair's_order": {"agree": 3, "disagree": 0}, "mean_difference": 0.12, "mean_absolute_difference_as_percent_of_the_mean_size": 9.2, "mean_absolute_difference_in_changes_between_members_as_percent_of_their_mean_size": 9.8}}}]}